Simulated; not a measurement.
{"formula": "Sc6RhAu5", "space_group": "Cmmm", "property": "Bader charges", "method": {"name": "r²SCAN, with Bader's analysis of the density", "program": "our DFT code", "known_error": "In our tests on over 100 crystals, our DFT code's and VASP's mean charges of an element differed by 0.01 e in the median, and by about 0.3 e at most, in perchlorates, where our DFT code's match a calculation with all the electrons."}, "notes": ["Sites are numbered by element in the order of the structure's list, and are given only where an element's atoms differ by 0.05 e or more.", "A Bader charge is not an oxidation state: in a salt it's usually smaller, and in an alloy it also counts how the atoms share the space.", "Our own script averages the atoms' charges, and gives any maximum of the density on a bond between two like atoms of a non-metal or metalloid to those atoms.", "Electrons between the atoms, as in an electride, count as an atom's unless the density has a maximum there.", "The values leave out spin–orbit coupling."], "values": {"mean_charges_e": {"Sc": 1.65, "Rh": -1.6, "Au": -1.66}, "charges_of_unlike_sites_e": {"Au1": -1.68, "Au2": -1.72, "Au3": -1.59}, "mean_basin_volumes_Å3": {"Sc": 10.9, "Rh": 25.1, "Au": 27.4}}, "structure": {"cell": {"a": 4.753, "b": 14.306, "c": 6.687}, "sites": [["Sc", "4k", 0, 0, 0.2472], ["Sc", "8n", 0, 0.3362, 0.2438], ["Rh", "2b", 0.5, 0, 0], ["Au", "2c", 0.5, 0, 0.5], ["Au", "4i", 0, 0.1578, 0], ["Au", "4j", 0, 0.1712, 0.5]], "relaxed_in": "r²SCAN", "starting_structure": "a calculated one from the Alexandria database"}, "ground_state": {"method": "r²SCAN", "program": "our DFT code", "energy_above_hull_meV_per_atom": 24, "magnetic_order": "none"}, "run_times": {"this_property": ["Our DFT code, r²SCAN single point with Bader charges (12 atoms, 384 k-points): 46 s on 4 vCPUs (AMD EPYC)."]}}